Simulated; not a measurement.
{"formula": "Fe3(PO4)2·4H2O", "space_group": "P2_1/c", "property": "altermagnetism and spin splitting", "method": {"name": "r²SCAN+U (U = 2.5 eV on Fe)", "program": "dft", "known_error": "Its classing of a given order agreed with a second analysis for all 137 antiferromagnets in our tests, and r²SCAN overstated the largest splitting by 40% in the one metal that we set against photoemission (Yang et al., arXiv:2405.12575)."}, "notes": ["In the calculated order, spins are parallel out to 3.27 Å, and opposed in all of the Fe2–Fe2 pairs at 4.02 Å and in none of the Fe1–Fe1 pairs at 4.68 Å. An element's sites are numbered as they come in the structure. The real crystal's pattern can be another.", "The remaining notes are on the crystal's structure and ground state.", "In our tests on oxides, the gap in r²SCAN with a U missed measured ones by 0.5 eV on average, and was about as often too wide as too narrow.", "r²SCAN+U can choose the wrong magnetic order, or give one to a crystal that really has none."], "structure": {"cell": {"a": 9.263, "b": 4.682, "c": 10.545, "beta": 100.67}, "sites": [["Fe", "2a", 0, 0, 0], ["Fe", "4e", 0.3302, 0.0743, 0.1719], ["H", "4e", 0.0581, 0.0677, 0.6458], ["H", "4e", 0.0906, 0.2119, 0.2626], ["H", "4e", 0.3872, 0.5627, 0.3291], ["H", "4e", 0.4444, 0.2105, 0.908], ["P", "4e", 0.2377, 0.5339, 0.9512], ["O", "4e", 0.0979, 0.1504, 0.4073], ["O", "4e", 0.1006, 0.2433, 0.17], ["O", "4e", 0.1993, 0.71, 0.5313], ["O", "4e", 0.2901, 0.6438, 0.8291], ["O", "4e", 0.3589, 0.1462, 0.533], ["O", "4e", 0.4525, 0.1071, 0.8279]], "relaxed_in": "r²SCAN+U (U = 2.5 eV on Fe)", "starting_structure": "a measured one from the Crystallography Open Database"}, "values": {"is_altermagnet": true, "largest_spin_moment_within_a_sphere_μB": 3.47, "wave_type": "d", "mean_splitting_in_the_top_1_eV_of_filled_states_eV": 0.002, "mean_splitting_in_the_bottom_1_eV_of_empty_states_eV": 0.008, "largest_splitting_in_those_filled_states_eV": 0.027, "is_clearly_below_other_sorts_of_order": true, "best_other_order_less_best_altermagnet_meV_per_magnetic_atom": 0.9}, "measured": ["Measured: ordered moment 4.6 μB (for Fe, neutron diffraction)."], "ground_state": {"method": "r²SCAN+U", "program": "dft", "energy_above_hull_meV_per_atom": 0, "magnetic_order": "antiferromagnetic"}, "notes_on_the_results": {"notes": ["It is an altermagnet, of d-wave type. No translation or inversion takes one spin's atoms to the other's, but a twofold screw rotation does. So the two spins' bands are split, with a sign that changes across two surfaces through Γ. Of the orders that were searched, the best that isn't an altermagnet lies 0.9 meV per Fe higher. That compares the best order of each sort on the structure and k-points of the search's rougher runs, and so leaves out what each gains by relaxing. An order that alternates from cell to cell is no altermagnet. For each of the 7 distinct ways to double the cell, the one that is most like this order was also run, with no atom moved from this order's own relaxed structure. The lowest of those, which alternates across the (1 1 −1) planes, lies 0.9 meV per Fe higher. The energy that is given for the best other order counts the lowest of the doubled cells too.", "The splittings leave out spin–orbit coupling, and are between each band and the same band of the other spin at its k-point. A mean splitting is over a mesh of 251 k-points that is skewed to keep off the planes where symmetry allows no splitting. The largest splitting found in the top 1 eV of the filled states is 0.027 eV, between −1.00 and −0.98 eV from the valence top, at a point near k = (0.35, 0.4, −0.26). Bands are paired in order of energy, which understates a splitting where they cross. Here k is in the reciprocal axes of the conventional cell."]}, "run_times": {"this_property": ["r²SCAN+U single point with band energies (50 atoms, 90 k-points, bands at 125 k-points, spin-polarised): 2.2 min on 16 vCPUs (AMD EPYC).", "r²SCAN+U single point, 8 runs (spin-polarised): from 50 s to 86 s (both of those: 100 atoms, 36 k-points) on 16 vCPUs (AMD EPYC), summing to 9.0 min.", "Together these used 3.0 vCPU-hours."]}}